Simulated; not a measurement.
{"formula": "NaNpGeO5", "space_group": "C2/c", "property": "Mössbauer parameters", "of": {"nucleus": "237Np"}, "method": {"name": "r²SCAN", "program": "dft", "known_error": "In our tests its isomer shifts missed 6 measured ones by 6 mm/s on average, of a range of 92."}, "notes": ["The parameters are for atoms at rest. They are calculated with harder PAW data than usual. Velocities are for the γ ray of 59.54 keV. They are calculated without the U, on the structure and in the magnetic order that r²SCAN+U gave. The coupling is eQVzz, for the ground level's tabulated quadrupole moment Q of +3886 mb (Stone, IAEA, INDC(NDS)-0833, 2021).", "The isomer shift is against NpAl₂, from the density at the nucleus by a straight line that is fitted to the measured shifts of 6 sites. So few sites, of which only one is in a metal, make the known error itself unsure. The one of Np(VI) was missed by 16 mm/s when it was left out of the fit. We haven't compared this nucleus's calculated couplings with measured ones.", "Spin–orbit coupling is left out, which can move the gradients at and beside Np. In our tests it moved some heavy elements' by next to nothing, and Bi's in Bi₂Se₃ by over half.", "The gradients are those of the magnetic state, whose order, uneven filling of the orbitals or slight distortion can give a site a gradient or an asymmetry that the structure's symmetry forbids.", "The remaining notes are on the crystal's structure and ground state.", "The ground state's moments on neptunium are the spins alone, without the orbital moments that spin–orbit coupling brings. The real moments on neptunium, and their order, may be quite different, or they may vanish.", "With spin–orbit coupling a gap in r²SCAN+U is usually too narrow, so it needn't be nearer the real one than the gap without.", "r²SCAN+U can choose the wrong magnetic order, or give one to a crystal that really has none."], "caution": "The crystal's structure or ground state is in some doubt; see the notes after the results.", "values": {"sites": {"Np": {"isomer_shift_mm_per_s": -38, "quadrupole_coupling_mm_per_s": null}}}, "structure": {"cell": {"a": 6.991, "b": 9.326, "c": 7.803, "beta": 113.63}, "sites": [["Na", "4e", 0, 0.3327, 0.25], ["Np", "4a", 0, 0, 0], ["Ge", "4e", 0, 0.6816, 0.25], ["O", "4e", 0, 0.0782, 0.25], ["O", "8f", 0.1109, 0.211, 0.6297], ["O", "8f", 0.1815, 0.4365, 0.9091]], "relaxed_in": "r²SCAN+U (U = 1 eV on Np)", "starting_structure": "a calculated one from the Alexandria database"}, "ground_state": {"method": "r²SCAN+U", "program": "dft", "energy_above_hull_meV_per_atom": 50, "magnetic_order": "antiferromagnetic"}, "notes_on_the_results": {"notes": ["At Np the calculation gives a quadrupole coupling eQVzz of +22.88 mm/s, from Vzz = +11.7 towards a neighbouring O and η = 0.09, with Vzz in 10²¹ V/m².", "No quadrupole coupling is given as a value, since the f shell may be partly filled, and this calculation can't be relied on for which of its orbitals are filled.", "No hyperfine field is given, since at Np it usually comes mostly from the 5f electrons' orbital moment, which needs spin–orbit coupling.", "The remaining notes are on the crystal's structure and ground state.", "The electrons with a U may settle in several states, and this is the lowest that a search found in this cell.", "The ground state's band edges weren't searched for again with spin–orbit coupling, so its gap with that may be too wide."]}, "run_times": {"this_property": ["r²SCAN single point, 2 runs (32 atoms, spin-polarised): 66 s (24 k-points) and 2.9 min (105 k-points) on 16 vCPUs (Intel Xeon).", "r²SCAN single point with electric field gradients (32 atoms, 105 k-points, spin-polarised, 800 eV cutoff): 5.5 min on 16 vCPUs (AMD EPYC).", "Together these used 2.5 vCPU-hours."]}}